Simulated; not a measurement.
{"series": "abstraction by a radical, as the face changes (reaction: SiH₃(g) + H* → SiH₄(g); crystal: diamond; cover of the other sites: H; at a surface C atom)", "what_changes": "the face", "about": "These values are gathered from the members' own records, and the series may have further members that aren't given here. A pair of members is compared in the methods that have both. The methods disagree on it if two put it in opposite orders, each by more than any stated margin, and it's otherwise too close to tell if one is within that margin. Signs are counted likewise. A percentage is null where the mean size is within the margin. Agreement between methods doesn't show that they're right.", "quantities": [{"quantity": "the barrier from the lowest earlier minimum on the surface to the saddle, in eV", "methods_and_checks": ["Plane-wave PAW DFT on slabs in the DFT code, with no zero-point terms. A learned potential proposed the structures, r²SCAN+rVV10 converged them, and any other method is a single point on those. This sort of step missed our check against measurements. Against 3 measured activation energies for an H atom to take hydrogen from silicon or diamond, with zero-point terms added and the lowest of our mechanisms for each, r²SCAN+rVV10 was off by 0.15 eV on average (131% of their mean size), and too low in each. Most of that error is diamond's, as silicon has almost no barrier. RPBE has no dispersion term, so can put a state that dispersion binds, as it does a large adsorbed molecule, far too high. The methods' agreement is therefore also counted without it. A value “on a cluster” is a hybrid's on the slab, corrected to the named method on a cluster that is cut from it, and so isn't independent of that hybrid's."], "members": [{"member": "(001)-2×1", "r²SCAN+rVV10": 0.7, "CCSD(T) on a cluster": 0.9, "HSE06-D3(BJ)": 0.77, "rev-vdW-DF2": 0.69, "RPBE": 0.79, "ωB97M-V": 0.85}, {"member": "(110)", "r²SCAN+rVV10": 0.51, "CCSD(T) on a cluster": 0.77, "HSE06-D3(BJ)": 0.6, "rev-vdW-DF2": 0.47, "RPBE": 0.55, "ωB97M-V on a cluster": 0.71}, {"member": "(111)", "r²SCAN+rVV10": 0.55, "CCSD(T) on a cluster": 0.79, "HSE06-D3(BJ)": 0.63, "rev-vdW-DF2": 0.53, "RPBE": 0.66, "ωB97M-V on a cluster": 0.73}], "agreement": {"margin": 0.03, "all methods but CCSD(T) on a cluster and RPBE and ωB97M-V on a cluster": {"on_each_member's_sign": {"agree": 3, "disagree": 0}, "on_each_pair's_order": {"agree": 2, "disagree": 0, "too_close_to_tell": 1}}, "all methods": {"on_each_member's_sign": {"agree": 3, "disagree": 0}, "on_each_pair's_order": {"agree": 2, "disagree": 0, "too_close_to_tell": 1}}, "HSE06-D3(BJ) against r²SCAN+rVV10": {"on_each_member's_sign": {"agree": 3, "disagree": 0}, "on_each_pair's_order": {"agree": 2, "disagree": 0, "too_close_to_tell": 1}, "mean_difference": 0.08, "mean_absolute_difference_as_percent_of_the_mean_size": 13.6, "mean_absolute_difference_in_changes_between_members_as_percent_of_their_mean_size": 10.5}, "rev-vdW-DF2 against r²SCAN+rVV10": {"on_each_member's_sign": {"agree": 3, "disagree": 0}, "on_each_pair's_order": {"agree": 3, "disagree": 0}, "mean_difference": -0.0233, "mean_absolute_difference_as_percent_of_the_mean_size": 4.0, "mean_absolute_difference_in_changes_between_members_as_percent_of_their_mean_size": 15.8}, "CCSD(T) on a cluster against r²SCAN+rVV10": {"on_each_member's_sign": {"agree": 3, "disagree": 0}, "on_each_pair's_order": {"agree": 2, "disagree": 0, "too_close_to_tell": 1}, "mean_difference": 0.233, "mean_absolute_difference_as_percent_of_the_mean_size": 39.8, "mean_absolute_difference_in_changes_between_members_as_percent_of_their_mean_size": 31.6}, "RPBE against r²SCAN+rVV10": {"on_each_member's_sign": {"agree": 3, "disagree": 0}, "on_each_pair's_order": {"agree": 3, "disagree": 0}, "mean_difference": 0.08, "mean_absolute_difference_as_percent_of_the_mean_size": 13.6, "mean_absolute_difference_in_changes_between_members_as_percent_of_their_mean_size": 36.8}, "ωB97M-V on a cluster against r²SCAN+rVV10": {"on_each_member's_sign": {"agree": 2, "disagree": 0}, "on_each_pair's_order": {"agree": 0, "disagree": 0, "too_close_to_tell": 1}, "mean_difference": 0.19, "mean_absolute_difference_as_percent_of_the_mean_size": 35.8, "mean_absolute_difference_in_changes_between_members_as_percent_of_their_mean_size": 50.0}}}, {"quantity": "the largest rise on the whole way from the reactants to the products, any desorption included, in eV", "methods_and_checks": ["Plane-wave PAW DFT on slabs in the DFT code, with no zero-point terms. A learned potential proposed the structures, r²SCAN+rVV10 converged them, and any other method is a single point on those. This sort of step missed our check against measurements. Against 3 measured activation energies for an H atom to take hydrogen from silicon or diamond, with zero-point terms added and the lowest of our mechanisms for each, r²SCAN+rVV10 was off by 0.15 eV on average (131% of their mean size), and too low in each. Most of that error is diamond's, as silicon has almost no barrier. RPBE has no dispersion term, so can put a state that dispersion binds, as it does a large adsorbed molecule, far too high. The methods' agreement is therefore also counted without it. A value “on a cluster” is a hybrid's on the slab, corrected to the named method on a cluster that is cut from it, and so isn't independent of that hybrid's."], "members": [{"member": "(001)-2×1", "r²SCAN+rVV10": 0.76, "CCSD(T) on a cluster": 0.9, "HSE06-D3(BJ)": 0.88, "rev-vdW-DF2": 0.81, "RPBE": 0.87, "ωB97M-V": 0.85}, {"member": "(110)", "r²SCAN+rVV10": 0.51, "CCSD(T) on a cluster": 0.77, "HSE06-D3(BJ)": 0.6, "rev-vdW-DF2": 0.47, "RPBE": 0.66, "ωB97M-V on a cluster": 0.71}, {"member": "(111)", "r²SCAN+rVV10": 0.59, "CCSD(T) on a cluster": 0.79, "HSE06-D3(BJ)": 0.7, "rev-vdW-DF2": 0.63, "RPBE": 0.73, "ωB97M-V on a cluster": 0.73}], "agreement": {"margin": 0.03, "all methods but CCSD(T) on a cluster and RPBE and ωB97M-V on a cluster": {"on_each_member's_sign": {"agree": 3, "disagree": 0}, "on_each_pair's_order": {"agree": 3, "disagree": 0}}, "all methods": {"on_each_member's_sign": {"agree": 3, "disagree": 0}, "on_each_pair's_order": {"agree": 2, "disagree": 0, "too_close_to_tell": 1}}, "HSE06-D3(BJ) against r²SCAN+rVV10": {"on_each_member's_sign": {"agree": 3, "disagree": 0}, "on_each_pair's_order": {"agree": 3, "disagree": 0}, "mean_difference": 0.107, "mean_absolute_difference_as_percent_of_the_mean_size": 17.2, "mean_absolute_difference_in_changes_between_members_as_percent_of_their_mean_size": 12.0}, "rev-vdW-DF2 against r²SCAN+rVV10": {"on_each_member's_sign": {"agree": 3, "disagree": 0}, "on_each_pair's_order": {"agree": 3, "disagree": 0}, "mean_difference": 0.0167, "mean_absolute_difference_as_percent_of_the_mean_size": 7.0, "mean_absolute_difference_in_changes_between_members_as_percent_of_their_mean_size": 36.0}, "CCSD(T) on a cluster against r²SCAN+rVV10": {"on_each_member's_sign": {"agree": 3, "disagree": 0}, "on_each_pair's_order": {"agree": 2, "disagree": 0, "too_close_to_tell": 1}, "mean_difference": 0.2, "mean_absolute_difference_as_percent_of_the_mean_size": 32.3, "mean_absolute_difference_in_changes_between_members_as_percent_of_their_mean_size": 48.0}, "RPBE against r²SCAN+rVV10": {"on_each_member's_sign": {"agree": 3, "disagree": 0}, "on_each_pair's_order": {"agree": 3, "disagree": 0}, "mean_difference": 0.133, "mean_absolute_difference_as_percent_of_the_mean_size": 21.5, "mean_absolute_difference_in_changes_between_members_as_percent_of_their_mean_size": 16.0}, "ωB97M-V on a cluster against r²SCAN+rVV10": {"on_each_member's_sign": {"agree": 2, "disagree": 0}, "on_each_pair's_order": {"agree": 0, "disagree": 0, "too_close_to_tell": 1}, "mean_difference": 0.17, "mean_absolute_difference_as_percent_of_the_mean_size": 30.9, "mean_absolute_difference_in_changes_between_members_as_percent_of_their_mean_size": 75.0}}}, {"quantity": "the saddle's energy from the gas, in eV", "methods_and_checks": ["Plane-wave PAW DFT on slabs in the DFT code, with no zero-point terms. A learned potential proposed the structures, r²SCAN+rVV10 converged them, and any other method is a single point on those. This sort of step missed our check against measurements. Against 3 measured activation energies for an H atom to take hydrogen from silicon or diamond, with zero-point terms added and the lowest of our mechanisms for each, r²SCAN+rVV10 was off by 0.15 eV on average (131% of their mean size), and too low in each. Most of that error is diamond's, as silicon has almost no barrier. RPBE has no dispersion term, so can put a state that dispersion binds, as it does a large adsorbed molecule, far too high. The methods' agreement is therefore also counted without it. A value “on a cluster” is a hybrid's on the slab, corrected to the named method on a cluster that is cut from it, and so isn't independent of that hybrid's."], "members": [{"member": "(001)-2×1", "r²SCAN+rVV10": 0.53, "CCSD(T) on a cluster": 0.71, "HSE06-D3(BJ)": 0.55, "rev-vdW-DF2": 0.52, "RPBE": 0.87, "ωB97M-V": 0.66}, {"member": "(110)", "r²SCAN+rVV10": 0.28, "CCSD(T) on a cluster": 0.51, "HSE06-D3(BJ)": 0.32, "rev-vdW-DF2": 0.24, "RPBE": 0.66, "ωB97M-V on a cluster": 0.45}, {"member": "(111)", "r²SCAN+rVV10": 0.37, "CCSD(T) on a cluster": 0.59, "HSE06-D3(BJ)": 0.4, "rev-vdW-DF2": 0.35, "RPBE": 0.73, "ωB97M-V on a cluster": 0.53}], "agreement": {"margin": 0.03, "all methods but CCSD(T) on a cluster and RPBE and ωB97M-V on a cluster": {"on_each_member's_sign": {"agree": 3, "disagree": 0}, "on_each_pair's_order": {"agree": 3, "disagree": 0}}, "all methods": {"on_each_member's_sign": {"agree": 3, "disagree": 0}, "on_each_pair's_order": {"agree": 3, "disagree": 0}}, "HSE06-D3(BJ) against r²SCAN+rVV10": {"on_each_member's_sign": {"agree": 3, "disagree": 0}, "on_each_pair's_order": {"agree": 3, "disagree": 0}, "mean_difference": 0.03, "mean_absolute_difference_as_percent_of_the_mean_size": 7.6, "mean_absolute_difference_in_changes_between_members_as_percent_of_their_mean_size": 8.0}, "rev-vdW-DF2 against r²SCAN+rVV10": {"on_each_member's_sign": {"agree": 3, "disagree": 0}, "on_each_pair's_order": {"agree": 3, "disagree": 0}, "mean_difference": -0.0233, "mean_absolute_difference_as_percent_of_the_mean_size": 5.9, "mean_absolute_difference_in_changes_between_members_as_percent_of_their_mean_size": 12.0}, "CCSD(T) on a cluster against r²SCAN+rVV10": {"on_each_member's_sign": {"agree": 3, "disagree": 0}, "on_each_pair's_order": {"agree": 3, "disagree": 0}, "mean_difference": 0.21, "mean_absolute_difference_as_percent_of_the_mean_size": 53.4, "mean_absolute_difference_in_changes_between_members_as_percent_of_their_mean_size": 20.0}, "RPBE against r²SCAN+rVV10": {"on_each_member's_sign": {"agree": 3, "disagree": 0}, "on_each_pair's_order": {"agree": 3, "disagree": 0}, "mean_difference": 0.36, "mean_absolute_difference_as_percent_of_the_mean_size": 91.5, "mean_absolute_difference_in_changes_between_members_as_percent_of_their_mean_size": 16.0}, "ωB97M-V on a cluster against r²SCAN+rVV10": {"on_each_member's_sign": {"agree": 2, "disagree": 0}, "on_each_pair's_order": {"agree": 1, "disagree": 0}, "mean_difference": 0.165, "mean_absolute_difference_as_percent_of_the_mean_size": 50.8, "mean_absolute_difference_in_changes_between_members_as_percent_of_their_mean_size": 11.1}}}, {"quantity": "the adsorption energy, in eV", "methods_and_checks": ["Plane-wave PAW DFT on slabs in the DFT code, with no zero-point terms. A learned potential proposed the structures, r²SCAN+rVV10 converged them, and any other method is a single point on those. This sort of step missed our check against measurements. Against 3 measured activation energies for an H atom to take hydrogen from silicon or diamond, with zero-point terms added and the lowest of our mechanisms for each, r²SCAN+rVV10 was off by 0.15 eV on average (131% of their mean size), and too low in each. Most of that error is diamond's, as silicon has almost no barrier. RPBE has no dispersion term, so can put a state that dispersion binds, as it does a large adsorbed molecule, far too high. The methods' agreement is therefore also counted without it. A value “on a cluster” is a hybrid's on the slab, corrected to the named method on a cluster that is cut from it, and so isn't independent of that hybrid's."], "members": [{"member": "(001)-2×1", "r²SCAN+rVV10": -0.18, "CCSD(T) on a cluster": -0.19, "HSE06-D3(BJ)": -0.22, "rev-vdW-DF2": -0.17, "RPBE": 0.07, "ωB97M-V": -0.19}, {"member": "(110)", "r²SCAN+rVV10": -0.23, "CCSD(T) on a cluster": -0.26, "HSE06-D3(BJ)": -0.28, "rev-vdW-DF2": -0.23, "RPBE": 0.11, "ωB97M-V on a cluster": -0.25}, {"member": "(111)", "r²SCAN+rVV10": -0.18, "CCSD(T) on a cluster": -0.2, "HSE06-D3(BJ)": -0.23, "rev-vdW-DF2": -0.18, "RPBE": 0.07, "ωB97M-V on a cluster": -0.2}], "agreement": {"margin": 0.03, "all methods but CCSD(T) on a cluster and RPBE and ωB97M-V on a cluster": {"on_each_member's_sign": {"agree": 3, "disagree": 0}, "on_each_pair's_order": {"agree": 2, "disagree": 0, "too_close_to_tell": 1}}, "all methods": {"on_each_member's_sign": {"agree": 0, "disagree": 3}, "on_each_pair's_order": {"agree": 0, "disagree": 2, "too_close_to_tell": 1}}, "HSE06-D3(BJ) against r²SCAN+rVV10": {"on_each_member's_sign": {"agree": 3, "disagree": 0}, "on_each_pair's_order": {"agree": 2, "disagree": 0, "too_close_to_tell": 1}, "mean_difference": -0.0467, "mean_absolute_difference_as_percent_of_the_mean_size": 23.7, "mean_absolute_difference_in_changes_between_members_as_percent_of_their_mean_size": 20.0}, "rev-vdW-DF2 against r²SCAN+rVV10": {"on_each_member's_sign": {"agree": 3, "disagree": 0}, "on_each_pair's_order": {"agree": 2, "disagree": 0, "too_close_to_tell": 1}, "mean_difference": 0.00333, "mean_absolute_difference_as_percent_of_the_mean_size": 1.7, "mean_absolute_difference_in_changes_between_members_as_percent_of_their_mean_size": 20.0}, "CCSD(T) on a cluster against r²SCAN+rVV10": {"on_each_member's_sign": {"agree": 3, "disagree": 0}, "on_each_pair's_order": {"agree": 2, "disagree": 0, "too_close_to_tell": 1}, "mean_difference": -0.02, "mean_absolute_difference_as_percent_of_the_mean_size": 10.2, "mean_absolute_difference_in_changes_between_members_as_percent_of_their_mean_size": 40.0}, "RPBE against r²SCAN+rVV10": {"on_each_member's_sign": {"agree": 0, "disagree": 3}, "on_each_pair's_order": {"agree": 0, "disagree": 2, "too_close_to_tell": 1}, "mean_difference": 0.28, "mean_absolute_difference_as_percent_of_the_mean_size": 142.4, "mean_absolute_difference_in_changes_between_members_as_percent_of_their_mean_size": 180.0}, "ωB97M-V on a cluster against r²SCAN+rVV10": {"on_each_member's_sign": {"agree": 2, "disagree": 0}, "on_each_pair's_order": {"agree": 1, "disagree": 0}, "mean_difference": -0.02, "mean_absolute_difference_as_percent_of_the_mean_size": 9.8, "mean_absolute_difference_in_changes_between_members_as_percent_of_their_mean_size": 0.0}}}, {"quantity": "the reaction energy, in eV", "methods_and_checks": ["Plane-wave PAW DFT on slabs in the DFT code, with no zero-point terms. A learned potential proposed the structures, r²SCAN+rVV10 converged them, and any other method is a single point on those. This sort of step missed our check against measurements. Against 3 measured activation energies for an H atom to take hydrogen from silicon or diamond, with zero-point terms added and the lowest of our mechanisms for each, r²SCAN+rVV10 was off by 0.15 eV on average (131% of their mean size), and too low in each. Most of that error is diamond's, as silicon has almost no barrier. RPBE has no dispersion term, so can put a state that dispersion binds, as it does a large adsorbed molecule, far too high. The methods' agreement is therefore also counted without it. A value “on a cluster” is a hybrid's on the slab, corrected to the named method on a cluster that is cut from it, and so isn't independent of that hybrid's."], "members": [{"member": "(001)-2×1", "r²SCAN+rVV10": 0.58, "CCSD(T) on a cluster": 0.68, "HSE06-D3(BJ)": 0.65, "rev-vdW-DF2": 0.64, "RPBE": 0.55, "ωB97M-V": 0.64}, {"member": "(110)", "r²SCAN+rVV10": 0.19, "CCSD(T) on a cluster": 0.31, "HSE06-D3(BJ)": 0.29, "rev-vdW-DF2": 0.23, "RPBE": 0.12, "ωB97M-V on a cluster": 0.26}, {"member": "(111)", "r²SCAN+rVV10": 0.4, "CCSD(T) on a cluster": 0.5, "HSE06-D3(BJ)": 0.47, "rev-vdW-DF2": 0.44, "RPBE": 0.34, "ωB97M-V on a cluster": 0.44}], "agreement": {"margin": 0.03, "all methods but CCSD(T) on a cluster and RPBE and ωB97M-V on a cluster": {"on_each_member's_sign": {"agree": 3, "disagree": 0}, "on_each_pair's_order": {"agree": 3, "disagree": 0}}, "all methods": {"on_each_member's_sign": {"agree": 3, "disagree": 0}, "on_each_pair's_order": {"agree": 3, "disagree": 0}}, "HSE06-D3(BJ) against r²SCAN+rVV10": {"on_each_member's_sign": {"agree": 3, "disagree": 0}, "on_each_pair's_order": {"agree": 3, "disagree": 0}, "mean_difference": 0.08, "mean_absolute_difference_as_percent_of_the_mean_size": 20.5, "mean_absolute_difference_in_changes_between_members_as_percent_of_their_mean_size": 7.7}, "rev-vdW-DF2 against r²SCAN+rVV10": {"on_each_member's_sign": {"agree": 3, "disagree": 0}, "on_each_pair's_order": {"agree": 3, "disagree": 0}, "mean_difference": 0.0467, "mean_absolute_difference_as_percent_of_the_mean_size": 12.0, "mean_absolute_difference_in_changes_between_members_as_percent_of_their_mean_size": 5.1}, "CCSD(T) on a cluster against r²SCAN+rVV10": {"on_each_member's_sign": {"agree": 3, "disagree": 0}, "on_each_pair's_order": {"agree": 3, "disagree": 0}, "mean_difference": 0.107, "mean_absolute_difference_as_percent_of_the_mean_size": 27.4, "mean_absolute_difference_in_changes_between_members_as_percent_of_their_mean_size": 5.1}, "RPBE against r²SCAN+rVV10": {"on_each_member's_sign": {"agree": 3, "disagree": 0}, "on_each_pair's_order": {"agree": 3, "disagree": 0}, "mean_difference": -0.0533, "mean_absolute_difference_as_percent_of_the_mean_size": 13.7, "mean_absolute_difference_in_changes_between_members_as_percent_of_their_mean_size": 10.3}, "ωB97M-V on a cluster against r²SCAN+rVV10": {"on_each_member's_sign": {"agree": 2, "disagree": 0}, "on_each_pair's_order": {"agree": 1, "disagree": 0}, "mean_difference": 0.055, "mean_absolute_difference_as_percent_of_the_mean_size": 18.6, "mean_absolute_difference_in_changes_between_members_as_percent_of_their_mean_size": 14.3}}}]}